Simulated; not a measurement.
{"formula": "SrLuCuSe3", "space_group": "Cmcm", "property": "surface energy and band edges", "of": {"face": "(0 1 1)", "termination": "Cu, with Se at 0.65 Å beneath it as cut"}, "method": {"name": "r²SCAN on a slab, with HSE06 for the band edges that are marked so", "program": "dft", "known_error": "In our tests on ten faces, ionisation energies were on average 0.4 eV off in HSE06 and 0.8 in r²SCAN, and up to 1.1 and 1.7 too low (MgO), and seven faces' affinities 0.3 and 0.4 eV off on average, and up to 0.9 and 1.2; the surface energy is untested."}, "notes": ["The band edges are the crystal's own, and leave out the face's states in the gap.", "The cut isn't flat, but goes round some atoms.", "The cut breaks 8.7 Sr–Se (3.19 to 3.61 Å), 2.9 Cu–Se (2.44 Å) and 2.9 Lu–Se (2.81 Å) bonds per nm², for the two new faces together.", "The slab is bare and stoichiometric. A learned potential (PET-OMat) chose its cut and starting positions, from which r²SCAN relaxed it, with its middle held. A reconstruction may have been missed.", "The remaining notes are on the crystal's structure and ground state.", "r²SCAN puts Cu's and Ag's filled d levels too high, so such a compound's gap is typically 0.6 to 1.1 eV too narrow, and can close."], "values": {"surface_energy_J_per_m2": 0.51, "ionisation_energy_eV": 5.34, "electron_affinity_eV": 3.97, "ionisation_energy_hse06_eV": 5.82, "electron_affinity_hse06_eV": 3.88, "gap_at_face_eV": 0.86, "filled_surface_states_above_valence_top_eV": 0.51, "tensile_surface_stress_averaged_over_directions_N_per_m": 1.0, "outer_atoms_move_out_from_slab_middle_A": {"Cu": -0.37}}, "structure": {"cell": {"a": 4.045, "b": 13.523, "c": 10.428}, "sites": [["Sr", "4c", 0, 0.2486, 0.25], ["Lu", "4a", 0, 0, 0], ["Cu", "4c", 0, 0.5288, 0.25], ["Se", "4c", 0, 0.923, 0.25], ["Se", "8f", 0, 0.3633, 0.563]], "relaxed_in": "r²SCAN", "starting_structure": "a calculated one from the Materials Project", "slab": {"atoms": 60, "thickness_A": 20.6, "surface_cell": {"a": 4.04, "b": 17.08, "gamma": 90.0}}}, "ground_state": {"method": "r²SCAN", "program": "dft", "energy_above_hull_meV_per_atom": 0, "magnetic_order": "none"}, "run_times": {"this_property": ["The learned potential PET-OMat, first guess at the structure, which DFT may not use (12 atoms): 10 s on 4 vCPUs (AMD EPYC).", "The learned potential PET-OMat, screening and relaxations of candidate slabs, 3 runs (at most 128 atoms): from 41 s (1 face) to 3.4 min (13 faces) on 16 vCPUs, summing to 5.0 min.", "r²SCAN relaxation in a fixed cell, 6 runs (cell with vacuum): from 21 s (24 atoms, 8 k-points, 6 steps) to 66 s (72 atoms, 4 k-points, 6 steps) on 16 vCPUs (AMD EPYC), summing to 3.7 min.", "r²SCAN single point, 6 runs (cell with vacuum): from 19 s (48 atoms, 4 k-points) to 54 s (60 atoms, 14 k-points) on 16 vCPUs (AMD EPYC), summing to 3.3 min.", "r²SCAN single point, 7 runs: from 23 s (12 atoms, 126 k-points) to 99 s (24 atoms, 10 k-points, cell with vacuum) on 4 vCPUs, summing to 5.8 min.", "r²SCAN single point with band energies, 3 runs (cell with vacuum): from 86 s (48 atoms, 10 k-points, bands at 21 k-points) to 1.9 min (60 atoms, 14 k-points, bands at 21 k-points) on 16 vCPUs (AMD EPYC), summing to 5.0 min.", "r²SCAN single point with band energies, 2 runs (12 atoms, bands at 1 k-point): 18 s (24 k-points) and 27 s (81 k-points) on 4 vCPUs (Intel Xeon).", "HSE06 single point with band energies (12 atoms, 81 k-points, bands at 1 k-point): 27 s on 16 vCPUs (AMD EPYC).", "HSE06 single point, 3 runs (cell with vacuum): from 34 s (24 atoms, 3 k-points) to 2.0 min (48 atoms, 4 k-points) on 16 vCPUs (AMD EPYC), summing to 3.9 min.", "Together these used 6.1 vCPU-hours.", "These runs were for 3 cuts of its faces together."]}}